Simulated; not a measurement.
{"formula": "Ca5YbO6", "space_group": "C2/m", "property": "relaxed structure and formation energy", "method": {"name": "r²SCAN", "program": "dft", "known_error": "On oxides and halides in our tests, it missed measured formation enthalpies by 0.07 eV per atom and volumes by 1% on average. Its competing phases and elements may have used any of our builds. Put on one zero, their energies agreed within 0.13 meV per atom in nine of ten, but about one magnetic run in fifty ended in another state."}, "notes": ["A learned potential took the relaxation's first steps, and DFT finished it. No distortion of lower symmetry was looked for, except any that an order of spins or orbitals brings, so the crystal may be unstable against one.", "The values with spin–orbit coupling rest on a further run, with no atom moved. All the others leave it out.", "The hull is built from a list of measured and predicted phases of these elements, in the same method. Most of those were relaxed by a learned potential and then loosely by DFT, which in a few left the potential's cell as it was.", "A label such as Ca1 counts that element's sites, in the structure's order.", "The formation energy is relative to fcc Ca, fcc Yb and O₂ molecules.", "Our list of phases has no other structure of this formula, so none was compared.", "r²SCAN binds trivalent Yb too weakly, by about 0.6 eV for each Yb atom beyond its usual error, and divalent YbCl₂ by 0.4, in our tests against measurement."], "caution": "Some of these results are doubtful; see the notes after them.", "structure": {"cell": {"a": 5.873, "b": 10.171, "c": 5.872, "beta": 109.48}, "sites": [["Ca", "2a", 0, 0, 0], ["Ca", "4g", 0, 0.3332, 0], ["Ca", "4h", 0, 0.1666, 0.5], ["Yb", "2d", 0, 0.5, 0.5], ["O", "4i", 0.2521, 0, 0.7483], ["O", "8j", 0.2483, 0.3346, 0.749]], "relaxed_in": "r²SCAN", "before_relaxation": {"source": "a calculated one from the Open Quantum Materials Database", "space_group": "C2/m", "cell": {"a": 5.85, "b": 10.131, "c": 5.849, "beta": 109.49}, "sites": [["Ca", "2a", 0, 0, 0], ["Ca", "4g", 0, 0.3336, 0], ["Ca", "4h", 0, 0.1667, 0.5], ["Yb", "2d", 0, 0.5, 0.5], ["O", "4i", 0.2515, 0, 0.7478], ["O", "8j", 0.2486, 0.3345, 0.749]]}}, "values": {"formation_energy_eV_per_atom": -3.205, "energy_above_hull_meV_per_atom": 6, "cohesive_energy_eV_per_atom": 5.66, "band_gap_eV": 0.0, "states_at_fermi_level_per_eV_per_atom": null, "unenhanced_sommerfeld_coefficient_mJ_per_K2_per_mol_of_atoms": null, "density_g_per_cm3": 4.72, "volume_Å3_per_atom": 13.78, "magnetic_order": "none", "formation_energy_with_spin_orbit_eV_per_atom": -3.204, "band_gap_with_spin_orbit_eV": 0.0, "states_at_fermi_level_with_spin_orbit_per_eV_per_atom": null, "dimensions_of_bonding": 3, "is_polar": false, "nearest_neighbours_Å": {"Yb–O": 2.38, "Ca–O": 2.39}, "neighbours": {"Ca1": "6 O (4 at 2.39 and 2 at 2.42 Å) [CaO₆ octahedron]", "Ca2": "6 O (2 at 2.39, 2 at 2.40 and 2 at 2.41 Å) [CaO₆ octahedron]", "Ca3": "6 O at 2.40 Å [CaO₆ octahedron]", "Yb": "6 O at 2.38 Å [YbO₆ octahedron]", "O1": "1 Yb at 2.38 Å and 5 Ca (4 at 2.40 and 1 at 2.42 Å)", "O2": "1 Yb at 2.38 Å and 5 Ca (2 at 2.39, 2 at 2.40 and 1 at 2.41 Å)"}, "shortest_distances_of_other_pairs_Å": {"Ca–Ca": 3.39, "Ca–Yb": 3.39}, "lowest_mixture_of_other_formulas": [{"formula": "CaO", "space_group": "Fm-3m", "share_of_atoms": 0.833, "formation_energy_eV_per_atom": -3.219, "structure_is_from": "the Materials Project"}, {"formula": "YbO", "space_group": "Fm-3m", "share_of_atoms": 0.167, "formation_energy_eV_per_atom": -3.176, "structure_is_from": "the Materials Project"}], "energy_above_that_mixture_meV_per_atom": 6}, "notes_on_the_results": {"notes": ["Through their 6 O, Ca1 and Ca2 each share edges with 10 Ca and 2 Yb, and corners with 4 Ca (Ca–O–Ca 179°) and 2 Yb. Through its 6 O, Ca3 shares edges with 9 Ca and 3 Yb, and corners with 6 Ca (Ca–O–Ca 179°). Through its 6 O, Yb shares edges with 12 Ca, and corners with 6 Ca.", "No moments survive from a start with parallel spins. The first, coarse run had moments, which died in the relaxation.", "Any gap is under 0.05 eV, as the valence and conduction bands touch or nearly do. r²SCAN puts ytterbium's filled 4f states too high, which often closes a gap. In that functional the crystal's electrons nearly fill whole bands, so the real one may well be a semiconductor.", "With spin–orbit coupling it has no gap, as the valence and conduction bands touch. Without it there is none, as they touch.", "No value is given for the states at the Fermi level or the Sommerfeld coefficient, since the states vary too steeply with energy there for an average to describe them."]}, "run_times": {"relaxation_and_ground_state": ["The learned potential PET-MAD, first guess at the structure, which DFT may not use (12 atoms): 8 s on 4 vCPUs (AMD EPYC).", "r²SCAN single point, 3 runs (12 atoms): from 10 s (5×5×5 k-mesh, light settings) to 21 s (5×5×5 k-mesh, spin-polarised, light settings) on 4 vCPUs (Intel Xeon), summing to 44 s.", "r²SCAN single point (12 atoms, 576 k-points): 23 s on 16 vCPUs (Intel Xeon).", "r²SCAN relaxation, 2 runs (12 atoms, 240 k-points, spin-polarised, 6 steps): 29 to 44 s each on 16 vCPUs (Intel Xeon).", "r²SCAN single point with band energies, 3 runs (12 atoms, 288 k-points): from 9 s (bands at 47 k-points) to 46 s (bands at 402 k-points) on 16 vCPUs, summing to 73 s.", "r²SCAN single point with density of states (12 atoms, 5×5×5 k-mesh, 10×10×10 k-mesh for the density of states): 15 s on 16 vCPUs (Intel Xeon).", "r²SCAN+SOC single point with density of states (12 atoms, 5×5×5 k-mesh, 10×10×10 k-mesh for the density of states): 4.0 min on 16 vCPUs (Intel Xeon).", "r²SCAN+SOC single point with band energies (12 atoms, 5×5×5 k-mesh, bands at 14 k-points): 14 s on 16 vCPUs (Intel Xeon).", "Together these used 2.0 vCPU-hours."]}}